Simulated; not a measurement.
{"series": "Core levels of the products of the adsorption of C2H4 on the metals, nitrides and oxides that meet in selective deposition", "what_changes": "the surface", "about": "These values are gathered from the members' own records, and the series may have further members that aren't given here. A pair of members is compared in the methods that have both. The methods disagree on it if two put it in opposite orders, each by more than any stated margin, and it's otherwise too close to tell if one is within that margin. Signs are counted likewise. A percentage is null where the mean size is within the margin. Agreement between methods doesn't show that they're right.", "quantities": [{"quantity": "shift from free C2H4's C bonded to 2 H and C, in eV", "methods_and_checks": ["Plane-wave PAW DFT in VASP 6.6.1, as the difference of total energies with and without a core hole, corrected on a surface for the hole's periodic images. Each functional takes the same structure, which r²SCAN+rVV10 in our DFT code relaxed, mostly from a learned potential's proposal. Each element's binding energies are tied to one measured line, so the functionals' agreement on their size shows little, and it's their changes between members that test them. The runs have a frozen core, and on our test molecules r²SCAN's 2p shifts of Al, Si, P and S were on average 6 to 7% larger than all-electron PySCF's, by up to 0.6 eV, and some metals' were off by as large a share or more. A small shift whose initial- and final-state parts nearly cancel can be off by a larger one. A member with unlike atoms of an element gives the sort that its note names. Unless the quantity names an element, that atom can be of another element from one member to the next, as the one that binds comes first. Outside metals each face has its own zero, its vacuum level, so a change of binding energy between faces includes that of their potentials, and spectra wouldn't show it as it stands. Members can differ in their site and coverage, and their own records have the known errors."], "members": [{"member": "bare Mo(110)", "note": "1s of C in C2H2, bonded to H and C, and to 3 Mo of the surface; counted from free C2H4's C bonded to 2 H and C", "r²SCAN": -2.57, "RPBE": -2.65, "PBEsol": -2.32}, {"member": "Si(100)-(2×1), with one H on each dimer atom", "note": "1s of C in C2H5, bonded to 2 H and C, and to Si of the surface; counted from free C2H4's C bonded to 2 H and C", "r²SCAN": -2.06, "HSE06": -2.07, "PBEsol": -2.1}, {"member": "amorphous SiO₂ with 4.1 OH per nm²", "note": "1s of C in C2H4, bonded to 2 H and C, and to O of the surface; counted from free C2H4's C bonded to 2 H and C; its sort is unchecked against measurements", "r²SCAN": 1.64, "HSE06": 1.69, "PBEsol": 1.47}, {"member": "amorphous SiO₂ with 4.1 Si–CH₃ per nm²", "note": "1s of C in C2H4, bonded to 2 H and C, and to Si of the surface; counted from free C2H4's C bonded to 2 H and C; its sort is unchecked against measurements", "r²SCAN": -1.49, "HSE06": -1.45, "PBEsol": -1.52}], "agreement": {"margin": 0.1, "all methods": {"on_each_member's_sign": {"agree": 4, "disagree": 0}, "on_each_pair's_order": {"agree": 6, "disagree": 0}}, "PBEsol against r²SCAN": {"on_each_member's_sign": {"agree": 4, "disagree": 0}, "on_each_pair's_order": {"agree": 6, "disagree": 0}, "mean_difference": 0.0025, "mean_absolute_difference_as_percent_of_the_mean_size": 6.3, "mean_absolute_difference_in_changes_between_members_as_percent_of_their_mean_size": 9.6}, "HSE06 against r²SCAN": {"on_each_member's_sign": {"agree": 3, "disagree": 0}, "on_each_pair's_order": {"agree": 3, "disagree": 0}, "mean_difference": 0.0267, "mean_absolute_difference_as_percent_of_the_mean_size": 1.9, "mean_absolute_difference_in_changes_between_members_as_percent_of_their_mean_size": 1.6}}}, {"quantity": "shift from the substrate's own line, of a surface atom that the species has changed, in eV", "methods_and_checks": ["Plane-wave PAW DFT in VASP 6.6.1, as the difference of total energies with and without a core hole, corrected on a surface for the hole's periodic images. Each functional takes the same structure, which r²SCAN+rVV10 in our DFT code relaxed, mostly from a learned potential's proposal. Each element's binding energies are tied to one measured line, so the functionals' agreement on their size shows little, and it's their changes between members that test them. The runs have a frozen core, and on our test molecules r²SCAN's 2p shifts of Al, Si, P and S were on average 6 to 7% larger than all-electron PySCF's, by up to 0.6 eV, and some metals' were off by as large a share or more. A small shift whose initial- and final-state parts nearly cancel can be off by a larger one. A member with unlike atoms of an element gives the sort that its note names. Unless the quantity names an element, that atom can be of another element from one member to the next, as the one that binds comes first. Outside metals each face has its own zero, its vacuum level, so a change of binding energy between faces includes that of their potentials, and spectra wouldn't show it as it stands. Members can differ in their site and coverage, and their own records have the known errors."], "members": [{"member": "bare Mo(110)", "note": "3d5/2 of surface Mo bonded to 10 Mo, and to 2 C of the species", "r²SCAN": -0.16, "RPBE": -0.17, "PBEsol": -0.18}, {"member": "Si(100)-(2×1), with one H on each dimer atom", "note": "2p3/2 of surface Si bonded to 3 Si, and to C of the species", "r²SCAN": 0.19, "HSE06": 0.19, "PBEsol": 0.17}, {"member": "amorphous SiO₂ with 4.1 OH per nm²", "note": "1s of surface O bonded to Si, and to C of the species; its sort is unchecked against measurements", "r²SCAN": -0.11, "HSE06": -0.08, "PBEsol": -0.04}, {"member": "amorphous SiO₂ with 4.1 Si–CH₃ per nm²", "note": "2p3/2 of surface Si bonded to 3 O, and to C of the species; its sort is unchecked against measurements", "r²SCAN": -0.73, "HSE06": -0.71, "PBEsol": -0.67}], "agreement": {"margin": 0.1, "all methods": {"on_each_member's_sign": {"agree": 3, "disagree": 0, "too_close_to_tell": 1}, "on_each_pair's_order": {"agree": 5, "disagree": 0, "too_close_to_tell": 1}}, "PBEsol against r²SCAN": {"on_each_member's_sign": {"agree": 3, "disagree": 0, "too_close_to_tell": 1}, "on_each_pair's_order": {"agree": 5, "disagree": 0, "too_close_to_tell": 1}, "mean_difference": 0.0225, "mean_absolute_difference_as_percent_of_the_mean_size": 14.3, "mean_absolute_difference_in_changes_between_members_as_percent_of_their_mean_size": 12.5}, "HSE06 against r²SCAN": {"on_each_member's_sign": {"agree": 2, "disagree": 0, "too_close_to_tell": 1}, "on_each_pair's_order": {"agree": 3, "disagree": 0}, "mean_difference": 0.0167, "mean_absolute_difference_as_percent_of_the_mean_size": 4.9, "mean_absolute_difference_in_changes_between_members_as_percent_of_their_mean_size": 3.3}}}, {"quantity": "C 1s binding energy from the clean face's vacuum level, in eV", "methods_and_checks": ["Plane-wave PAW DFT in VASP 6.6.1, as the difference of total energies with and without a core hole, corrected on a surface for the hole's periodic images. Each functional takes the same structure, which r²SCAN+rVV10 in our DFT code relaxed, mostly from a learned potential's proposal. Each element's binding energies are tied to one measured line, so the functionals' agreement on their size shows little, and it's their changes between members that test them. The runs have a frozen core, and on our test molecules r²SCAN's 2p shifts of Al, Si, P and S were on average 6 to 7% larger than all-electron PySCF's, by up to 0.6 eV, and some metals' were off by as large a share or more. A small shift whose initial- and final-state parts nearly cancel can be off by a larger one. A member with unlike atoms of an element gives the sort that its note names. Unless the quantity names an element, that atom can be of another element from one member to the next, as the one that binds comes first. Outside metals each face has its own zero, its vacuum level, so a change of binding energy between faces includes that of their potentials, and spectra wouldn't show it as it stands. Members can differ in their site and coverage, and their own records have the known errors."], "members": [{"member": "Si(100)-(2×1), with one H on each dimer atom", "note": "1s of C in C2H5, bonded to 2 H and C, and to Si of the surface", "r²SCAN": 288.77, "HSE06": 288.78, "PBEsol": 288.83}, {"member": "amorphous SiO₂ with 4.1 OH per nm²", "note": "1s of C in C2H4, bonded to 2 H and C, and to O of the surface; its sort is unchecked against measurements", "r²SCAN": 292.48, "HSE06": 292.54, "PBEsol": 292.4}, {"member": "amorphous SiO₂ with 4.1 Si–CH₃ per nm²", "note": "1s of C in C2H4, bonded to 2 H and C, and to Si of the surface; its sort is unchecked against measurements", "r²SCAN": 289.35, "HSE06": 289.4, "PBEsol": 289.41}], "agreement": {"margin": 0.1, "all methods": {"on_each_member's_sign": {"agree": 3, "disagree": 0}, "on_each_pair's_order": {"agree": 3, "disagree": 0}}, "HSE06 against r²SCAN": {"on_each_member's_sign": {"agree": 3, "disagree": 0}, "on_each_pair's_order": {"agree": 3, "disagree": 0}, "mean_difference": 0.04, "mean_absolute_difference_as_percent_of_the_mean_size": 0.0, "mean_absolute_difference_in_changes_between_members_as_percent_of_their_mean_size": 1.3}, "PBEsol against r²SCAN": {"on_each_member's_sign": {"agree": 3, "disagree": 0}, "on_each_pair's_order": {"agree": 3, "disagree": 0}, "mean_difference": 0.0133, "mean_absolute_difference_as_percent_of_the_mean_size": 0.0, "mean_absolute_difference_in_changes_between_members_as_percent_of_their_mean_size": 3.8}}}]}